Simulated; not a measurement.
{"material": "amorphous SiO₂/largely crystalline HfO₂ with an oxide layer of 50% Ca and 50% Sn", "family": "dipole layers between amorphous silica and largely crystalline hafnia", "design": {"dopant": "Sn", "codopant": "Ca", "share": 50}, "added_cations_1e14_per_cm2": {"Ca": 3.63, "Sn": 3.63}, "method": "Learned potentials made this structure. NEP89 quenched the two films, and PET-MAD relaxed them, and then, with every mass set to 25 u, melted the middle of the stack at 5000 K, held it at 3200 K for 4.5 ps, cooled it to 1400 K in 9 ps and then to 100 K, and relaxed it. r²SCAN at 500 eV (PAW, Γ point, dipole correction) then relaxed it for up to 12 steps, towards 0.12 eV/Å. Atoms tagged 0 stayed where the potentials put them, and those tagged 2 moved as one body. The undoped stacks' and crystalline oxides' values were calculated beforehand in the DFT code, with the same PAW files. A threshold shift is the vacuum step of a blank, which is the same stack with a layer of HfO₂, less this stack's.", "check_against_measurements": "This method missed its check: for six elements, differences between mean shifts were 0.32 V off, where 0.25 was allowed and predicting no change gives 0.44. That supports a large change's direction, and not its size. The other quantities are unchecked. No measured shift was compared for Ca. No measured shift was compared for Sn.", "limits": "There is no silicon channel, gate metal or fixed charge, and the layer was put at the interface by hand. The potentials have no explicit long-range electrostatics. PET-MAD's energies favour large dipoles more than r²SCAN's do, so it probably exaggerates differences between layers. The slab's free faces can set its gap. The melt's height is fixed by an assumed volume for each oxide, which the added thickness mostly repeats.", "note": "This is one small glass. Its step scatters from glass to glass by 0.6 to 1.2 V, depending on the layer, so only the mean of many is a prediction. A state's shares are as the DFT code divides it among the atoms, and another division would give other shares.", "zero_of_the_shifts": "The blank only adds HfO₂ to HfO₂, which should shift nothing, yet its vacuum step lies 0.26 ± 0.05 V from that of the stack with no layer, for an unknown cause. So the zero of these shifts is unsure by about that much, and those from the blank were mostly more negative than the measured ones.", "threshold_shift_of_all_cells_V": {"mean": -0.522, "standard_error": 0.074, "cells": 123, "mean_from_the_stack_with_no_layer": -0.273}, "r2SCAN": {"vacuum_step_hafnia_less_silica_eV": -2.347, "slab_gap_eV": 2.969, "highest_filled_state_shares": {"Si": 0.04, "O": 0.94, "Hf": 0.0, "Ca": 0.02, "Sn": 0.0}, "lowest_empty_state_shares": {"Si": 0.01, "O": 0.58, "Hf": 0.15, "Ca": 0.02, "Sn": 0.23}, "threshold_shift_V": 0.867, "largest_force_left_eV_per_angstrom": 0.379, "dopants": {"Ca": {"effective_coordination_number": 4.28, "oxygen_bond_angstrom": 2.347, "share_of_its_oxygens_on_Si": 0.61, "share_of_its_oxygens_on_Hf": 0.33}, "Sn": {"effective_coordination_number": 4.97, "oxygen_bond_angstrom": 2.034, "share_of_its_oxygens_on_Si": 0.22, "share_of_its_oxygens_on_Hf": 0.61}}, "Si_O_Si_bridges": 44, "oxygens_on_one_Si": 8, "O_O_bonds": 0}, "structure_from_the_learned_potentials": {"cell_angstrom": [10.5, 10.5, 29.0], "elements": "Si O Si O O O O O O Si O O Si O O O Si O O O Si O O O Si O O O O O Si O Si Si Si Si Si Si O O O O O Si Si O O O Si O O Si O Si Si O O Si O Si O O O O Si O O O O O Si O O Hf O O O O O O O O Hf Hf O Hf O O Hf O O O O O O O O O Hf Hf Hf Hf Hf Hf Hf O Hf O O O O O Hf Hf Hf Hf O O O Hf O O O Hf O O O Hf O O O O O Hf Hf O O O O Hf O Hf O O O O Ca O O Sn O Sn O O O Ca O Sn Sn O Ca O Ca O", "tags": "00101001100001000111111100000101000011100011011011010110011001000110111021122122111211212121211222121211122111121121221122221122221212211212122111111111111111111111", "positions_angstrom": [[4.132, 8.754, 6.024], [2.688, 8.373, 5.322], [9.558, 10.361, 12.604], [7.721, 10.191, 6.385], [8.661, 9.063, 12.181], [3.812, 10.216, 6.632], [1.936, 1.716, 6.142], [4.426, 2.301, 10.414], [6.285, 1.009, 12.724], [5.612, 3.394, 6.736], [0.353, 2.418, 8.232], [10.269, 0.332, 6.738], [8.254, 7.881, 8.559], [0.684, 4.606, 11.94], [8.756, 3.938, 7.994], [3.432, 5.638, 8.442], [9.342, 2.672, 8.825], [1.936, 2.984, 10.363], [3.193, 9.07, 12.444], [7.008, 2.467, 10.523], [3.432, 7.646, 11.742], [5.422, 4.626, 10.757], [5.993, 5.117, 13.688], [1.292, 6.207, 9.864], [0.407, 1.832, 6.694], [3.043, 1.366, 8.411], [9.001, 9.326, 8.542], [4.945, 4.82, 6.312], [0.233, 7.231, 5.643], [8.324, 4.797, 15.035], [9.237, 6.753, 6.082], [3.367, 7.78, 10.12], [8.638, 3.799, 6.367], [2.546, 6.866, 9.067], [3.883, 5.871, 6.887], [1.753, 7.31, 6.169], [0.898, 6.109, 11.426], [7.177, 4.028, 14.202], [2.586, 0.537, 10.937], [9.83, 2.774, 5.866], [2.514, 5.866, 5.992], [5.71, 3.415, 8.34], [9.732, 3.048, 10.35], [0.572, 3.086, 11.295], [7.04, 8.724, 6.166], [5.906, 7.736, 14.409], [7.781, 3.25, 12.928], [8.46, 1.379, 8.347], [5.691, 3.283, 9.98], [8.804, 1.062, 11.86], [4.424, 7.41, 6.912], [8.605, 7.571, 11.607], [5.634, 8.903, 5.362], [6.118, 6.7, 13.226], [7.397, 1.903, 12.032], [9.16, 6.843, 7.705], [8.917, 5.226, 5.654], [2.971, 1.783, 9.979], [8.071, 7.453, 10.076], [3.354, 1.25, 6.843], [6.888, 8.104, 7.687], [10.087, 6.958, 11.712], [7.098, 3.296, 6.07], [4.581, 2.198, 6.331], [8.854, 0.055, 7.497], [3.298, 3.939, 14.555], [0.686, 2.166, 12.57], [1.863, 7.658, 7.789], [0.606, 9.926, 12.265], [4.789, 6.916, 12.238], [2.16, 10.411, 12.369], [8.114, 7.74, 5.419], [9.016, 1.568, 23.624], [6.585, 1.53, 18.532], [7.878, 8.468, 19.776], [6.207, 1.566, 23.674], [9.017, 5.071, 23.622], [4.358, 1.296, 15.946], [1.277, 3.317, 21.862], [3.772, 8.567, 23.625], [5.509, 10.094, 18.408], [0.052, 3.262, 18.009], [1.343, 8.59, 18.216], [10.311, 10.315, 23.251], [7.904, 5.126, 20.014], [3.931, 3.313, 19.52], [3.767, 1.573, 23.62], [2.617, 3.395, 17.95], [7.644, 1.568, 22.151], [3.966, 9.113, 15.645], [3.808, 6.816, 21.665], [2.928, 8.558, 19.893], [9.023, 8.569, 23.624], [5.122, 1.607, 19.937], [2.267, 6.584, 12.222], [3.764, 5.071, 23.626], [6.206, 5.066, 23.675], [3.802, 3.324, 21.665], [6.5, 4.945, 18.122], [5.061, 6.817, 23.251], [6.94, 8.69, 17.988], [2.396, 5.068, 22.149], [9.22, 3.351, 19.548], [9.27, 6.748, 19.492], [3.919, 6.672, 19.506], [6.527, 3.318, 21.861], [10.314, 6.817, 23.246], [5.266, 3.031, 17.909], [9.848, 7.371, 14.675], [7.86, 1.598, 20.088], [7.74, 3.272, 18.14], [9.053, 3.316, 21.667], [1.23, 1.627, 18.216], [1.277, 4.991, 18.042], [7.644, 5.068, 22.15], [3.905, 10.459, 19.563], [9.056, 10.316, 21.667], [0.957, 5.068, 23.672], [0.617, 4.986, 16.135], [9.329, 10.344, 19.558], [0.957, 1.566, 23.678], [6.213, 8.569, 23.676], [6.53, 10.316, 21.859], [5.056, 3.318, 23.249], [5.504, 7.249, 18.326], [2.595, 1.597, 19.936], [6.532, 6.819, 21.864], [5.064, 10.316, 23.249], [1.28, 10.318, 21.862], [3.807, 10.314, 21.668], [10.487, 8.511, 19.779], [9.057, 6.819, 21.664], [2.645, 10.355, 18.006], [2.399, 8.569, 22.151], [2.393, 1.568, 22.152], [8.103, 6.251, 17.692], [9.464, 0.069, 14.237], [1.283, 6.819, 21.857], [1.371, 1.498, 16.2], [10.307, 3.316, 23.251], [10.356, 1.574, 19.82], [7.648, 8.568, 22.152], [0.964, 8.566, 23.674], [2.647, 5.059, 19.972], [2.598, 0.608, 13.761], [0.125, 10.308, 18.02], [3.995, 4.396, 12.343], [7.946, 0.075, 18.09], [5.243, 5.138, 16.585], [2.728, 0.097, 15.758], [0.033, 6.971, 17.775], [9.824, 9.146, 15.498], [10.451, 5.115, 19.63], [7.517, 6.757, 12.451], [1.222, 9.024, 16.125], [1.156, 3.07, 14.557], [6.417, 2.984, 15.164], [9.424, 6.066, 16.047], [4.593, 3.268, 15.88], [5.153, 4.992, 19.633], [5.334, 10.086, 14.048], [2.636, 6.762, 17.926], [4.21, 6.997, 15.847], [8.182, 8.63, 16.466]]}, "structure_after_r2SCAN": {"cell_angstrom": [10.5, 10.5, 29.0], "elements": "Si O Si O O O O O O Si O O Si O O O Si O O O Si O O O Si O O O O O Si O Si Si Si Si Si Si O O O O O Si Si O O O Si O O Si O Si Si O O Si O Si O O O O Si O O O O O Si O O Hf O O O O O O O O Hf Hf O Hf O O Hf O O O O O O O O O Hf Hf Hf Hf Hf Hf Hf O Hf O O O O O Hf Hf Hf Hf O O O Hf O O O Hf O O O Hf O O O O O Hf Hf O O O O Hf O Hf O O O O Ca O O Sn O Sn O O O Ca O Sn Sn O Ca O Ca O", "tags": "00101001100001000111111100000101000011100011011011010110011001000110111021122122111211212121211222121211122111121121221122221122221212211212122111111111111111111111", "positions_angstrom": [[4.132, 8.754, 6.024], [2.688, 8.373, 5.322], [9.584, 10.377, 12.527], [7.721, 10.191, 6.385], [8.773, 9.044, 12.069], [3.812, 10.216, 6.632], [1.936, 1.716, 6.142], [4.452, 2.342, 10.428], [6.313, 0.831, 12.538], [5.612, 3.394, 6.736], [0.353, 2.418, 8.232], [10.269, 0.332, 6.738], [8.254, 7.881, 8.559], [0.795, 4.579, 11.958], [8.756, 3.938, 7.994], [3.432, 5.638, 8.442], [9.342, 2.672, 8.825], [2.001, 3.011, 10.338], [3.221, 9.092, 12.45], [7.044, 2.422, 10.442], [3.272, 7.671, 11.711], [5.517, 4.626, 10.731], [5.83, 5.039, 13.48], [1.297, 6.179, 9.882], [0.407, 1.832, 6.694], [3.043, 1.366, 8.411], [9.001, 9.326, 8.542], [4.945, 4.82, 6.312], [0.233, 7.231, 5.643], [8.147, 4.839, 14.769], [9.237, 6.753, 6.082], [3.274, 7.857, 10.103], [8.638, 3.799, 6.367], [2.546, 6.866, 9.067], [3.883, 5.871, 6.887], [1.753, 7.31, 6.169], [0.787, 6.103, 11.413], [6.981, 3.979, 14.062], [2.634, 0.556, 10.937], [9.83, 2.774, 5.866], [2.514, 5.866, 5.992], [5.71, 3.415, 8.34], [9.772, 3.107, 10.335], [0.623, 3.078, 11.246], [7.04, 8.724, 6.166], [5.47, 7.672, 14.256], [7.673, 3.094, 12.91], [8.46, 1.379, 8.347], [5.749, 3.287, 9.955], [8.85, 1.032, 11.679], [4.424, 7.41, 6.912], [8.484, 7.554, 11.591], [5.634, 8.903, 5.362], [5.85, 6.635, 13.107], [7.41, 1.79, 11.919], [9.16, 6.843, 7.705], [8.917, 5.226, 5.654], [3.02, 1.788, 9.963], [7.979, 7.447, 10.059], [3.354, 1.25, 6.843], [6.888, 8.104, 7.687], [9.844, 6.69, 11.688], [7.098, 3.296, 6.07], [4.581, 2.198, 6.331], [8.854, 0.055, 7.497], [3.011, 3.965, 14.211], [0.74, 2.118, 12.494], [1.863, 7.658, 7.789], [0.671, 9.958, 12.322], [4.543, 6.758, 12.091], [2.204, 10.476, 12.382], [8.114, 7.74, 5.419], [8.365, 1.92, 23.262], [5.893, 1.894, 18.101], [7.255, 8.816, 19.225], [5.556, 1.918, 23.313], [8.366, 5.423, 23.26], [4.056, 1.682, 16.354], [0.626, 3.669, 21.501], [3.122, 8.919, 23.264], [4.962, 10.391, 18.409], [-0.511, 3.6, 17.626], [0.882, 8.846, 17.967], [9.66, 10.667, 22.889], [7.261, 5.511, 19.663], [3.332, 3.708, 19.207], [3.116, 1.925, 23.258], [2.033, 3.724, 17.633], [6.994, 1.92, 21.79], [4.247, 9.49, 15.906], [3.158, 7.168, 21.304], [2.328, 8.885, 19.591], [8.372, 8.921, 23.263], [4.482, 2.033, 19.585], [1.995, 6.817, 12.25], [3.114, 5.423, 23.264], [5.555, 5.418, 23.314], [3.151, 3.676, 21.304], [5.943, 5.363, 17.868], [4.41, 7.17, 22.889], [6.165, 9.105, 17.374], [1.745, 5.421, 21.788], [8.622, 3.631, 19.162], [8.64, 7.118, 19.102], [3.399, 7.029, 19.203], [5.876, 3.67, 21.5], [9.663, 7.17, 22.885], [4.743, 3.602, 17.705], [9.56, 7.749, 14.561], [7.216, 1.87, 19.698], [7.162, 3.609, 17.819], [8.402, 3.668, 21.306], [0.71, 1.986, 17.799], [0.707, 5.333, 17.778], [6.993, 5.42, 21.789], [3.317, 10.861, 19.307], [8.405, 10.668, 21.305], [0.307, 5.42, 23.311], [0.272, 5.34, 15.825], [8.601, 10.611, 19.059], [0.306, 1.919, 23.317], [5.563, 8.921, 23.315], [5.88, 10.669, 21.497], [4.406, 3.67, 22.887], [5.022, 7.478, 18.009], [1.947, 1.993, 19.608], [5.881, 7.171, 21.503], [4.413, 10.668, 22.888], [0.63, 10.67, 21.501], [3.156, 10.666, 21.306], [9.887, 8.908, 19.423], [8.406, 7.171, 21.303], [2.028, 10.674, 17.803], [1.749, 8.921, 21.789], [1.742, 1.92, 21.79], [7.672, 6.423, 17.294], [9.356, 0.255, 14.094], [0.632, 7.172, 21.495], [1.152, 1.696, 15.868], [9.656, 3.668, 22.89], [9.722, 1.779, 19.275], [6.998, 8.92, 21.79], [0.313, 8.918, 23.312], [2.024, 5.443, 19.628], [2.853, 0.62, 13.733], [-0.578, 10.454, 17.387], [3.836, 4.286, 12.044], [7.244, 0.473, 17.555], [4.773, 5.491, 16.185], [2.657, 0.297, 15.735], [-0.451, 7.281, 17.5], [9.562, 9.486, 15.531], [9.802, 5.425, 19.299], [7.286, 6.938, 12.463], [1.166, 9.21, 15.877], [0.806, 3.396, 14.352], [6.111, 3.054, 15.073], [9.005, 6.321, 15.72], [4.265, 3.576, 15.633], [4.549, 5.373, 19.414], [5.241, 9.973, 13.773], [2.152, 7.092, 17.617], [3.615, 7.318, 15.61], [7.712, 8.914, 16.163]]}, "run_times": ["melt and quench of 2 cells with the learned potential PET-MAD, 64 runs (164 atoms): 2,916 to 5,098 s each on 4 vCPUs (AMD EPYC, Intel Xeon).", "r²SCAN relaxation, 128 runs (164 atoms): 119 to 1,020 s each on 16 vCPUs (AMD EPYC, Intel Xeon).", "HSE06 single point, 2 runs (164 atoms): 821 to 843 s each on 16 vCPUs (Intel Xeon)."]}